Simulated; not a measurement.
{"formula": "C15H15BrN2O3", "space_group": "P-1", "property": "relaxed structure and formation energy", "method": {"name": "r²SCAN+rVV10", "program": "dft", "known_error": "On molecular and organic crystals with hydrogen in our tests, none with a Hubbard U, it put 14 formation energies 0.1 eV per atom below their measured enthalpies, and made volumes 5% too small, on average. Its competing phases and elements may have used any of our builds. Put on one zero, their energies agreed within 0.13 meV per atom in nine of ten, but about one magnetic run in fifty ended in another state."}, "notes": ["The hull is built from a list of measured and predicted phases of these elements, in the same method. Most of those were relaxed by a learned potential and then loosely by DFT, which in a few left the potential's cell as it was.", "The formation energy leaves out zero-point energy, which matters with so much hydrogen.", "The cohesive energy is relative to free atoms, and not to free molecules.", "An organic compound can lie far above the hull and still keep, since its bonds change only over high barriers.", "The groups are judged by their atoms' distances, and leave out bonds to metals.", "A label such as C1 counts that element's sites, in the structure's order.", "The formation energy is relative to graphite, H₂ molecules, O₂ molecules, N₂ molecules and solid Br₂.", "Our list of phases has no other structure of this formula, so none was compared.", "In a crystal of molecules, the gap in r²SCAN+rVV10 was typically 35 to 45% narrower than by G₀W₀ in our tests."], "structure": {"cell": {"a": 7.381, "b": 8.064, "c": 12.27, "alpha": 71.17, "beta": 87.22, "gamma": 79.39}, "sites": [["C", "2i", 0.0056, 0.2226, 0.1617], ["C", "2i", 0.0302, 0.1556, 0.2911], ["C", "2i", 0.1762, 0.7754, 0.5517], ["C", "2i", 0.208, 0.1467, 0.8293], ["C", "2i", 0.2006, 0.2486, 0.7138], ["C", "2i", 0.2446, 0.5767, 0.9732], ["C", "2i", 0.24, 0.6385, 0.7592], ["C", "2i", 0.2468, 0.6352, 0.1627], ["C", "2i", 0.2743, 0.7031, 0.0358], ["C", "2i", 0.2873, 0.742, 0.2357], ["C", "2i", 0.3032, 0.8721, -0.0113], ["C", "2i", 0.3159, 0.9757, 0.8673], ["C", "2i", 0.3089, 0.1813, 0.6367], ["C", "2i", 0.4274, 0.9136, 0.7881], ["C", "2i", 0.4246, 1.0164, 0.6727], ["H", "2i", 0.0226, 0.0133, 0.3234], ["H", "2i", 0.0658, 0.7608, 0.5013], ["H", "2i", 0.163, 0.1759, 0.315], ["H", "2i", 0.1126, 0.3784, 0.6851], ["H", "2i", 0.1266, 0.1973, 0.8916], ["H", "2i", 0.1609, 0.485, 0.0278], ["H", "2i", 0.2996, 0.6803, 0.5473], ["H", "2i", 0.2065, 0.8765, 0.207], ["H", "2i", 0.2065, 0.9107, 0.5159], ["H", "2i", 0.2566, 0.6745, 0.3249], ["H", "2i", 0.3008, 0.95, 0.0462], ["H", "2i", 0.3732, 0.4945, 0.9592], ["H", "2i", 0.4326, 0.7534, 0.229], ["H", "2i", 0.4898, 0.0331, 0.3883], ["H", "2i", 0.4826, 0.2154, 0.184], ["O", "2i", 0.1082, 0.1806, 0.0906], ["O", "2i", 0.1888, 0.4954, 0.206], ["O", "2i", 0.3879, 0.5449, 0.7555], ["N", "2i", 0.1237, 0.739, 0.6706], ["N", "2i", 0.1579, 0.6614, 0.8608], ["Br", "2i", 0.3009, 0.32, 0.4781]], "relaxed_in": "r²SCAN+rVV10", "before_relaxation": {"source": "a measured one from the Crystallography Open Database", "space_group": "P-1", "cell": {"a": 7.811, "b": 8.332, "c": 12.409, "alpha": 70.77, "beta": 89.29, "gamma": 78.72}, "sites": [["C", "2i", 0.0008, 0.2238, 0.1581], ["C", "2i", 0.0196, 0.169, 0.286], ["C", "2i", 0.1784, 0.7436, 0.5707], ["C", "2i", 0.2056, 0.123, 0.8384], ["C", "2i", 0.2058, 0.2194, 0.7239], ["C", "2i", 0.2302, 0.5807, 0.9897], ["C", "2i", 0.2368, 0.6314, 0.7789], ["C", "2i", 0.2504, 0.6293, 0.1773], ["C", "2i", 0.2657, 0.7007, 0.0516], ["C", "2i", 0.2984, 0.7217, 0.2539], ["C", "2i", 0.2993, 0.8594, 0.0047], ["C", "2i", 0.3117, 0.9593, 0.8828], ["C", "2i", 0.316, 0.1533, 0.6549], ["C", "2i", 0.4259, 0.8984, 0.8121], ["C", "2i", 0.4268, 0.9952, 0.6978], ["H", "2i", 0.0197, 0.0463, 0.3208], ["H", "2i", 0.0829, 0.8158, 0.5182], ["H", "2i", 0.1265, 0.1928, 0.3107], ["H", "2i", 0.1322, 0.3277, 0.6941], ["H", "2i", 0.1336, 0.1683, 0.8861], ["H", "2i", 0.1524, 0.5098, 0.0342], ["H", "2i", 0.2041, 0.6308, 0.5625], ["H", "2i", 0.2259, 0.8357, 0.2329], ["H", "2i", 0.2796, 0.7951, 0.5546], ["H", "2i", 0.2812, 0.6577, 0.3318], ["H", "2i", 0.3176, 0.9151, 0.056], ["H", "2i", 0.3396, 0.5034, 0.9877], ["H", "2i", 0.4188, 0.731, 0.2462], ["H", "2i", 0.4977, 0.047, 0.3497], ["H", "2i", 0.4975, 0.2082, 0.1583], ["O", "2i", 0.1033, 0.177, 0.0946], ["O", "2i", 0.1972, 0.4955, 0.2186], ["O", "2i", 0.3757, 0.5358, 0.7838], ["N", "2i", 0.1315, 0.727, 0.6857], ["N", "2i", 0.1541, 0.6632, 0.8737], ["Br", "2i", 0.3162, 0.2842, 0.4972]]}}, "values": {"formation_energy_eV_per_atom": -0.196, "energy_above_hull_meV_per_atom": 231, "cohesive_energy_eV_per_atom": 4.93, "band_gap_eV": 3.04, "gap_is_direct": false, "least_direct_gap_eV": 3.09, "density_g_per_cm3": 1.72, "volume_Å3_per_atom": 9.44, "magnetic_order": "none", "covalent_groups_of_non_metals_per_formula_unit": {"C15H15BrN2O3": 1}, "dimensions_of_bonding": 0, "is_polar": false, "nearest_neighbours_Å": {"C–H": 1.08, "C–O": 1.22, "C–C": 1.35, "C–N": 1.36, "C–Br": 1.9}, "neighbours": {"C1": "1 O at 1.22 Å, 1 N at 1.36 Å and 1 C at 1.51 Å", "C2 and C6": "2 H at 1.09 to 1.10 Å (106 to 110° apart), 1 N at 1.44 to 1.45 Å and 1 C at 1.51 Å (N–C–C 103 to 115°)", "C3": "3 H (2 at 1.09 and 1 at 1.10 Å) and 1 N at 1.44 Å", "C4, C5, C11, C14 and C15": "1 H at 1.08 to 1.09 Å and 2 C at 1.35 to 1.46 Å (C–C–C 119 to 129°)", "C7": "1 O at 1.22 Å and 2 N at 1.36 and 1.41 Å", "C8": "1 O at 1.23 Å and 2 C at 1.49 and 1.50 Å", "C9": "3 C (1 at 1.35, 1 at 1.49 and 1 at 1.51 Å)", "C10": "3 H at 1.09 Å and 1 C at 1.50 Å", "C12": "3 C (2 at 1.40 and 1 at 1.46 Å)", "C13": "2 C at 1.39 Å (122° apart) and 1 Br at 1.90 Å", "H1, H2, H3, H4, H5, H6, H7, H8, H9, H10, H11, H12, H13, H14 and H15": "1 C at 1.08 to 1.10 Å", "O1, O2 and O3": "1 C at 1.22 to 1.23 Å", "N1 and N2": "3 C at 1.36 to 1.45 Å", "Br": "1 C at 1.90 Å"}, "lowest_mixture_of_other_formulas": [{"formula": "C", "share_of_atoms": 0.403}, {"formula": "NH3·H2O", "space_group": "Pbca", "share_of_atoms": 0.194, "formation_energy_eV_per_atom": -0.675}, {"formula": "H2O", "space_group": "R-3", "share_of_atoms": 0.167, "formation_energy_eV_per_atom": -1.067, "structure_is_from": "the Materials Project"}, {"formula": "NH4Br", "space_group": "P-43m", "share_of_atoms": 0.167, "formation_energy_eV_per_atom": -0.6, "structure_is_from": "the Materials Project"}, {"formula": "CH4", "space_group": "I-43m", "share_of_atoms": 0.069, "formation_energy_eV_per_atom": -0.258, "structure_is_from": "the Materials Project"}], "energy_above_that_mixture_meV_per_atom": 231}, "measured": ["The calculation began from the structure of COD 7151677 (Wang et al., Organic & biomolecular chemistry, 2011, doi:10.1039/C0OB00644K)."], "notes_on_the_results": {"notes": ["DFT reaches this structure both by itself and after a learned potential has taken the relaxation's first steps. No distortion of lower symmetry was looked for, except any that an order of spins or orbitals brings, so the crystal may be unstable against one.", "Its volume ends 9% smaller than in the measured structure from which it began. The calculation leaves out thermal and zero-point expansion.", "The strongest bonds, judged by their lengths, form separate C₁₅H₁₅O₃N₂Br groups, and the shortest contact between those is H–H at 2.19 Å. Between atoms other than H it is C–O at 2.88 Å.", "No moments survive from a start with parallel spins.", "The band gap is indirect, from the zone-boundary point k = (0.5, 0, 0) to the zone-boundary point k = (0, 0.5, 0.5). The least direct gap lies at the zone-boundary point k = (0, 0.5, 0.5). Here k is in the reciprocal axes of the conventional cell."]}, "run_times": {"relaxation_and_ground_state": ["The learned potential PET-MAD, first guess at the structure, which DFT may not use (72 atoms): 78 s on 4 vCPUs (AMD EPYC).", "r²SCAN+rVV10 single point, 2 runs (72 atoms, 18 k-points, spin-polarised): 16 to 20 s each on 16 vCPUs (AMD EPYC).", "r²SCAN+rVV10 relaxation, 5 runs (72 atoms): from 11 s (12 k-points, 2 steps) to 49 s (75 k-points, 2 steps) on 16 vCPUs, summing to 2.5 min.", "r²SCAN+rVV10 single point with band energies, 3 runs (72 atoms, 18 k-points): from 13 s (bands at 15 k-points) to 34 s (bands at 96 k-points) on 16 vCPUs (AMD EPYC), summing to 65 s.", "Together these used 71 vCPU-minutes."]}}